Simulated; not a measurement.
{"formula": "MgHg2Te3", "space_group": "Cc", "property": "surface energy and band edges", "of": {"face": "(3 3 -1)", "terminations": ["MgHg2Te3, with MgHg2Te3 at 2.30 Å beneath it as cut", "MgHg2Te3, with MgHg2Te3 at 2.29 Å beneath it as cut"]}, "method": {"name": "r²SCAN+rVV10 on a slab, with HSE06 for the band edges that are marked so", "program": "dft", "known_error": "In our tests on ten faces, ionisation energies were on average 0.4 eV off in HSE06 and 0.8 in r²SCAN, and up to 1.1 and 1.7 too low (MgO), and seven faces' affinities 0.3 and 0.4 eV off on average, and up to 0.9 and 1.2; the surface energy is untested."}, "notes": ["The cut breaks 4.5 Hg–Te (2.82 to 2.83 Å) and 2.2 Mg–Te (2.78 to 2.79 Å) bonds per nm², for the two new faces together.", "The slab's two sides differ, so its energy and stress are their means, and any pair of numbers is in the order of the terminations.", "The slab is bare and stoichiometric. A learned potential (PET-OMat) chose its cut and starting positions, from which r²SCAN+rVV10 relaxed it, with its middle held. A reconstruction may have been missed.", "The remaining notes are on the crystal's structure and ground state.", "The ground state's two gaps alone don't show whether spin–orbit coupling has inverted the bands.", "Without spin–orbit coupling, a narrow gap in r²SCAN+rVV10 of a compound of Sb, Te, Hg or Tl can be too wide as well as too narrow.", "With spin–orbit coupling a gap in r²SCAN+rVV10 is usually too narrow, unless the bands are inverted, so it needn't be nearer the real one than the gap without."], "caution": "Some of these results are doubtful; see the notes after them.", "values": {"mean_surface_energy_J_per_m2": 0.32, "ionisation_energy_eV": [5.4, 5.37], "electron_affinity_eV": [4.73, 4.7], "ionisation_energy_hse06_eV": [5.62, 5.59], "electron_affinity_hse06_eV": [4.56, 4.54], "mean_tensile_surface_stress_averaged_over_directions_N_per_m": 0.3, "outer_atoms_move_out_from_slab_middle_A": [{"Te": 0.24, "Hg": -0.63, "Mg": -0.59}, {"Te": 0.23, "Hg": -0.62, "Mg": -0.6}]}, "structure": {"cell": {"a": 7.952, "b": 13.764, "c": 7.976, "beta": 109.63}, "sites": [["Mg", "4a", 0, 0.0832, 0], ["Hg", "4a", 0.0017, 0.4171, 1.0021], ["Hg", "4a", 0.0029, 0.2491, 0.504], ["Te", "4a", 0.3723, 0.0841, 0.1258], ["Te", "4a", 0.3799, 0.252, 0.6274], ["Te", "4a", 0.3798, 0.4196, 0.1303]], "relaxed_in": "r²SCAN+rVV10", "starting_structure": "a calculated one from the Open Quantum Materials Database", "slab": {"atoms": 96, "thickness_A": 18.4, "surface_cell": {"a": 7.95, "b": 22.54, "gamma": 90.1}}}, "ground_state": {"method": "r²SCAN+rVV10", "program": "dft", "energy_above_hull_meV_per_atom": 13, "magnetic_order": "none"}, "notes_on_the_results": {"notes": ["The values leave out spin–orbit coupling, which takes the crystal's gap from 0.67 to 0.43 eV, and can move both band edges. If it inverts the bands, the real face may have states that cross the gap."]}, "run_times": {"this_property": ["The learned potential PET-OMat, first guess at the structure, which DFT may not use (12 atoms): 6 s on 4 vCPUs (Intel Xeon).", "The learned potential PET-OMat, screening and relaxations of candidate slabs, 3 runs (at most 128 atoms): from 54 s (1 face) to 6.2 min (15 faces) on 16 vCPUs, summing to 8.3 min.", "r²SCAN+rVV10 single point, 20 runs: from 22 s (24 atoms, 9 k-points, cell with vacuum) to 8.8 min (96 atoms, 21 k-points, cell with vacuum) on 16 vCPUs (AMD EPYC), summing to 39 min.", "r²SCAN+rVV10 single point, 4 runs: from 28 s (12 atoms, 80 k-points) to 1.8 min (24 atoms, 16 k-points, cell with vacuum) on 4 vCPUs, summing to 3.9 min.", "r²SCAN+rVV10 single point (24 atoms, 16 k-points, cell with vacuum): 4 s on one H100 GPU.", "r²SCAN+rVV10 relaxation in a fixed cell, 8 runs (cell with vacuum): from 25 s (24 atoms, 9 k-points, 4 steps) to 3.7 min (96 atoms, 3 k-points, 6 steps) on 16 vCPUs (AMD EPYC), summing to 13 min.", "r²SCAN+rVV10 relaxation in a fixed cell (24 atoms, 9 k-points, cell with vacuum, 6 steps): 2.8 min on 4 vCPUs (Intel Xeon Platinum 8488C).", "r²SCAN+rVV10 single point with band energies, 4 runs (cell with vacuum): from 89 s (36 atoms, 16 k-points, bands at 20 k-points) to 7.0 min (96 atoms, 8 k-points, bands at 11 k-points) on 16 vCPUs (AMD EPYC), summing to 14 min.", "r²SCAN+rVV10 single point with band energies, 2 runs (12 atoms, bands at 1 k-point): 29 s (36 k-points) and 44 s (60 k-points) on 4 vCPUs (AMD EPYC).", "HSE06 single point with band energies (12 atoms, 36 k-points, bands at 1 k-point): 2.7 min on 32 vCPUs (Intel Xeon).", "HSE06 single point, 3 runs (24 atoms, 9 k-points, cell with vacuum): 16 to 21 min each on 16 vCPUs (AMD EPYC), summing to 58 min.", "HSE06 single point (60 atoms, 3 k-points, cell with vacuum): 94 min on 32 vCPUs (Intel Xeon).", "Together these used 87 vCPU-hours and 4 s of an H100.", "These runs were for 6 cuts of its faces together."]}}